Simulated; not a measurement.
{"material": "amorphous As₁₈Se₈₂", "nominal_atomic_percent": {"As": 18.0, "Se": 82.0}, "how_its_cells_were_made": "A learned potential (a NEP) cooled 6 melts of about 100 atoms (starting temperature 1200 K) at 0.7 K/ps, under 0.3 GPa, and another, PET-MAD, annealed them. VASP, in r²SCAN+rVV10 without spin, then relaxed each glass's atoms and volume at 0 K. The melts were cooled under a load, which was chosen to bring six trial glasses near their measured densities. So fast a quench leaves more disorder than a real glass has, and the composition may really crystallise or unmix.", "cell": "Number 3 of 6. One cell's values scatter about the glass's.", "atoms_in_the_cell": {"As": 18, "Se": 82}, "structure": {"method": "A learned potential's quench, last relaxed in r²SCAN+rVV10 by our DFT code.", "cubic_cell_side_angstrom": 14.439, "positions_angstrom": {"As": [[11.74, 11.85, 12.59], [8.88, 11.19, 2.94], [11.35, 8.22, 5.66], [0.27, 8.15, 4.21], [9.61, 9.19, 13.27], [9.98, 12.21, 8.38], [8.98, 5.06, 4.9], [7.39, 4.06, 8.68], [10.1, 6.16, 1.55], [5.07, 1.82, 9.59], [4.46, 11.01, 13.03], [3.95, 8.19, 0.99], [12.38, 6.07, 9.77], [0.42, 3.2, 6.31], [12.67, 9.24, 11.11], [13.91, 3.95, 2.65], [4.27, 7.79, 11.66], [0.03, 13.29, 0.01]], "Se": [[7.49, 0.39, 7.74], [1.21, 7.48, 9.56], [10.29, 4.82, 10.27], [14.17, 11.6, 12.81], [1.08, 14.04, 10.96], [0.94, 0.63, 13.05], [12.45, 13.38, 3.16], [1.81, 8.72, 14.38], [3.38, 2.71, 11.12], [13.64, 4.03, 9.89], [6.52, 10.78, 11.78], [9.12, 0.16, 2.24], [7.55, 0.91, 13.85], [12.09, 1.16, 3.91], [8.19, 11.13, 13.39], [1.57, 0.82, 2.17], [10.45, 5.22, 7.22], [14.1, 1.12, 7.18], [0.42, 9.6, 10.13], [1.03, 4.36, 8.43], [13.32, 6.88, 5.8], [1.52, 6.46, 2.97], [7.42, 13.03, 2.35], [2.22, 6.53, 11.45], [6.02, 8.12, 8.66], [13.12, 8.23, 2.45], [10.26, 4.11, 13.93], [3.15, 0.49, 7.03], [4.12, 12.29, 8.29], [2.35, 10.88, 7.69], [2.68, 2.52, 5.9], [3.64, 0.27, 3.27], [9.51, 10.39, 9.9], [8.6, 7.76, 0.55], [11.75, 1.69, 7.42], [10.03, 12.03, 4.96], [6.98, 2.79, 10.7], [8.61, 11.22, 6.67], [0.5, 12.4, 7.81], [1.65, 3.15, 1.88], [6.51, 1.33, 4.52], [11.32, 13.91, 13.78], [11.7, 0.92, 11.85], [12.63, 3.96, 13.59], [5.75, 3.35, 3.59], [4.99, 2.88, 1.39], [3.81, 12.79, 10.55], [8.26, 4.93, 2.36], [11.22, 8.95, 9.18], [11.83, 3.68, 6.09], [3.71, 9.94, 4.1], [8.74, 2.37, 7.48], [4.75, 6.67, 13.71], [12.8, 14.12, 10.32], [4.5, 13.41, 13.61], [3.17, 13.41, 5.12], [13.68, 11.46, 6.11], [1.12, 10.29, 1.55], [6.05, 6.58, 10.55], [7.28, 9.72, 3.93], [9.48, 5.64, 12.29], [8.4, 13.67, 9.55], [11.21, 10.48, 0.1], [12.8, 7.03, 11.96], [2.74, 5.44, 4.77], [7.77, 7.57, 7.31], [2.58, 7.1, 6.42], [5.53, 11.28, 4.58], [13.69, 5.37, 0.67], [9.78, 7.21, 4.08], [6.16, 14.38, 12.23], [8.83, 1.33, 4.34], [1.63, 1.83, 9.88], [11.88, 9.78, 3.83], [5.23, 3.52, 7.83], [12.39, 2.26, 1.81], [2.12, 12.31, 0.89], [5.2, 10.21, 0.76], [6.87, 5.86, 5.82], [4.32, 8.6, 6.03], [6.69, 3.07, 14.21], [14.42, 12.63, 4.15]]}}, "density": {"method": "The volume that VASP's r²SCAN+rVV10 gave after the learned potential's quench.", "known_error": "It was about 4% under the measured density in 32 chalcogenide glasses and films.", "g_per_cm3": 4.32}, "thermal_conductivity": {"method": "Calculated by the harmonic theory of Allen and Feldman, in r²SCAN+rVV10 without spin, by our plane-wave PAW DFT code. That relaxed the cell's atoms again at its volume, to 0.003 eV/Å, and found its force constants by perturbation theory, at 300 eV and Γ. They were interpolated to 4×4×4 wavevectors, with the long-ranged forces of the Born charges. A mode's diffusivity sums its couplings to the others by the heat flux, and we gave that sum's delta function a Gaussian's standard deviation of 0.35 meV, which is four spacings of the lower half of the modes. The modes have Bose–Einstein statistics, and the structure is frozen at every temperature. Anharmonicity, the long free paths of sound waves, any electrons' heat and a film's interfaces are left out.", "known_error": "It usually reads low, and it failed its check on changes. For about 35 chalcogenide glasses and films at room temperature, it gave a median of about 0.75 of the measured value, and 0.6 to 1.15 for eight in ten. Most bulk selenides read about 0.7, as did Ge₂Sb₂Te₅, the best-measured film, while one laboratory's films and two Te-rich glasses mostly read high. It followed the changes among bulk Ge–Ga–Se glasses, but among like tellurides it did worse than assuming none. Other temperatures are unchecked, and many such glasses soften or crystallise below 600 K.", "at_300_k_w_per_m_k": 0.148, "along_x_y_and_z_at_300_k_w_per_m_k": [0.154, 0.146, 0.144], "by_temperature_w_per_m_k": {"100 K": 0.135, "150 K": 0.143, "200 K": 0.146, "250 K": 0.147, "300 K": 0.148, "400 K": 0.149, "500 K": 0.149, "600 K": 0.15}}, "dielectric_response": {"method": "Perturbation theory in r²SCAN+rVV10 by our DFT code, on one shifted k-point, with the ions' part from the harmonic modes at Γ. One soft mode can dominate that part in a cell.", "known_error": "These weren't checked against measurements, and defect levels in a quenched cell's gap can inflate them. In 99 chalcogenide cells the electronic constant was a median 6% above that of a method in VASP, and the static one 9%. In this cell, the program warned that the k-points may be too few for this response.", "electronic_dielectric_constant": 8.52, "static_dielectric_constant": 14.0, "mean_born_charges_e": {"As": 1.94, "Se": -0.42}}, "run_times": ["r²SCAN+rVV10 relaxation, perturbation theory with a field and Allen–Feldman sums in our DFT code (100 atoms): 1,200 s on 16 vCPUs (AMD EPYC)."]}